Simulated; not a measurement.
{"formula": "Ba3Pd4Sn2", "space_group": "C2/m", "property": "optical response and colour of a metal", "method": {"name": "r²SCAN", "program": "dft", "known_error": "In our tests on 21 metals, its reflectance near 633 nm missed the measured one by 4 percentage points in the median, but by 19 to 28 in copper, TiN and AuAl₂, and in an earlier test by 38 in VN."}, "notes": ["The spectrum is that of independent particles, without local fields or spin–orbit coupling. The free electrons' damping isn't calculated, but taken as 0.1 eV. The transitions between bands are smeared by 0.1 eV, and their lifetimes, which would smooth peaks and dips, are left out.", "A reflectance is a flat surface's at normal incidence, and the colour is that of its mirror reflection in daylight. They and ε are means over polarisations. The film is free-standing and has that mean ε, and the sunlight is AM1.5G. The sphere is far smaller than the wavelength, and a value for a range is a mean over photon energy.", "The lowest plasmon is taken as the first energy at which ε₁ rises through zero with an ε₂ under 2, or under 5 if that zero is sharp. The strongest peak of energy loss can lie far higher. Over 8 eV ε₁ often grazes zero, so the plasmon can be many eV wide, and another zero could have counted. Its energy hasn't been tested against measurement."], "values": {"unscreened_plasma_energy_of_free_electrons_eV": 2.68, "least_unscreened_plasma_energy_over_polarisations_eV": 1.75, "polarisation_of_plasmon_and_onset": "in the direction in which the crystal conducts best", "lowest_plasmon_eV": 9.23, "interband_onset_eV": null, "reflectance_percent": {"450 nm": 39, "550 nm": 44, "633 nm": 47, "650 nm": 47}, "permittivity_at_633_nm": {"ε1": 0.33, "ε2": 12}, "interband_ε2": {"0.5 eV": 46, "0.75 eV": 27, "1 eV": 20, "1.25 eV": 17, "1.5 eV": 13, "2 eV": 12, "3 eV": 8.5, "5 eV": 4.5}, "colour_CIELAB": {"L*": 72, "a*": 1, "b*": 5, "C*": 5}, "sunlight_absorbed_by_an_opaque_piece_percent": 51, "daylight_through_a_10_nm_film_percent": 40, "width_of_hyperbolic_range_eV": 0.0, "absorption_of_a_small_sphere_in_water_um2_per_um3": {"400 to 700 nm": 23, "700 to 1350 nm": 7.5}, "mean_interband_ε2_from_800_to_2500_nm": 22}, "structure": {"cell": {"a": 12.624, "b": 4.66, "c": 9.423, "beta": 110.19}, "sites": [["Ba", "2a", 0, 0, 0], ["Ba", "4i", 0.3693, 0, 0.3042], ["Pd", "4i", 0.1755, 0, 0.4411], ["Pd", "4i", 0.2748, 0, 0.9356], ["Sn", "4i", 0.3522, 0, 0.7027]], "relaxed_in": "r²SCAN", "starting_structure": "a calculated one from the Alexandria database"}, "ground_state": {"method": "r²SCAN", "program": "dft", "energy_above_hull_meV_per_atom": 80, "magnetic_order": "none"}, "notes_on_the_results": {"notes": ["The free electrons' plasma energy is 2.68 eV (3.3 along b, 2.7 at 11° from c and 1.8 at 31° from a). The plasmon is given for light polarised in the direction in which the crystal conducts best. That polarisation's ε₁ first rises through zero at 3.73 eV, but with an ε₂ of 5.9 that is too damped to count as a plasmon. The lowest zero that is sharp, or has little loss, is the plasmon at 9.23 eV.", "For light polarised in the direction in which the crystal conducts best, the ε₂ of the transitions between bands is already over 1 at 0.3 eV, the lowest energy that is looked at, so no onset is given. A clear window, in which it stays under 1 just above the plasmon, is looked for only where the plasmon lies under 5 eV.", "At 633 nm, by axis, ε is −2.9 + 11i along b, −1.1 + 12i at 4° from c and 5.1 + 14i nearly perpendicular to the bc plane. Depending on the polarisation, the reflectance runs from 43 to 50%, a contrast of 7 points.", "The absorption of a small sphere of it in water has no strong, clear peak between 0.5 and 5 eV, but rises to 85 μm² per μm³ by 5 eV. The sphere's plasmon needs ε₁ near −3.5 and a small ε₂.", "From 0.39 eV to 3.85 eV, ε₁ is negative for one polarisation and positive for another, and that is the widest of several such stretches. But to count as hyperbolic it has to be larger in size than ε₂ in both, and no such range is 0.05 eV wide. Within that stretch it comes nearest at 0.92 eV, where ε is −14 + 25i along b and 6.7 + 11i nearly perpendicular to the bc plane.", "The remaining notes are on the crystal's structure and ground state.", "Another structure of this formula, one from Alexandria in space group C2/m too but with its atoms arranged differently, lies 34 meV per atom below the crystal."]}, "run_times": {"this_property": ["r²SCAN single point with independent-particle optics (9 atoms, 240 k-points, 120-point k-mesh for the optics, 172 bands, k·p interpolation between the k-points): 4.2 min on 4 vCPUs (Intel Xeon)."]}}